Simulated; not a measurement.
{"step": "H in the O vacancy → the vacancy + H on a nearby anion, in a cell of charge +1", "site": "a vacancy of O", "place": "6.5 Å into the amorphous HfO₂ from interface 1, the upper (001) face of Si under HfO₂", "stack": "HfO₂ on Si(001)", "series": ["the reactions of one O vacancy (at O140, a vacancy of O) in a stack of HfO₂ on Si(001), by the reagent", "the step H in the O vacancy → the vacancy + H on a nearby anion, in a cell of charge +1, at the O vacancy of amorphous HfO₂ in a stack of HfO₂ on Si(001), by its depth at interface 1, the upper (001) face of Si under HfO₂"], "model": "The clean cell has 237 atoms and is 10.9 × 10.9 Å in the plane. It repeats 17 Å of Si and 14 Å of amorphous HfO₂, with no vacuum. The cell is a periodic stack of 17 Å of Si(001), at its own r²SCAN lattice in the plane, and 14 Å of amorphous HfO₂, of about 10.0 g/cm³. The channel's two faces have 24 Si–O and 4 Si–H bonds, and 2 Si–Si between their own atoms. The film has just enough oxygen to close every shell. The learned potentials NEP89 and PET-MAD melted the film and cooled it over about 160 ps, with restraints that kept the faces' chosen bonds, the layers and a small dipole, and kept it from crystallising. It was chosen from several such quenches for a clean gap and a weak field in the channel, in r²SCAN. r²SCAN made and undid 24 defects in it, to let it settle, and relaxed its atoms and its period. A real interface has many local structures, and this is only one model.", "method": "Plane-wave PAW DFT in our DFT code, with waves that fade out about a cutoff of 510 eV and end at 561, the one k-point (¼, ¼, ¼) and 0.01 eV of Gaussian smearing. A model of springs sketched routes for this step, with its possible partners and the sides from which they meet. A learned potential followed those, and proposed 4 routes. The meta-GGA r²SCAN took a single point at each one's top, and relaxed the ends of the lowest 1, with all atoms free in a fixed lattice. It ran a climbing-image nudged elastic band of five inner images on 1 of them. The screened hybrid HSE06 then relaxed that route's ends and band again. The values in the double range-separated hybrid HISS are single points on HSE06's structures. A charge's periodic images are removed by this study's own solution of Komsa and Pasquarello's model for layered dielectrics. A band edge is the bulk's in the same functional, lined up by the potential in its layer. Every functional's start, top and end were solved with a search for lower electronic states. This is one step at one site of one model, and another mechanism can be lower. The energies have no vibrations, tunnelling or temperature.", "known_errors": "Against 10 measured activation energies of H₂'s reaction with dangling bonds and of the H's loss, with zero-point terms, HSE06 was 0.35 eV off on average (16% of their size). That missed our marks, but beat predicting no change between like cases. The others' mean misses were: HISS 0.36 eV (17%), r²SCAN 0.39 eV (18%). At the Si and Ge of a channel, its barriers counted from H₂ in the gas were on average 0.33 eV too low (21%), and its energies to free an H atom 0.48 eV too high (18%). Some of the measured barriers count from H₂ dissolved in the oxide, which could move that first error by 0.1 eV (6%) either way. Those are all in Si, SiGe, SiC or SiO₂, and no other material's, passivant's or step's energy was checked. In 162 cases drawn at random, a wider search from another seed found a top over 0.1 eV lower in r²SCAN for 11, by up to 1.05 eV (65% of its barrier). In 124 cases, VASP's r²SCAN barrier on the same structures differed by 0.01 eV on average (0.9%).", "conventions": "The reaction energy is the end's less the start's. Each is this route's own local minimum, with the reactants or the products side by side, and their lowest form can lie well under it. Atoms keep their numbers in the clean stack, but for added ones and the site's own H, which follow those, and z runs across the layers. Each near atom is given in one periodic image, so a bond may cross the cell's edge. An IAO charge is an atom's charge in our DFT code's intrinsic atomic orbitals. This thin cell's gap is wider than the bulk's, so it can hold a carrier on atoms that it would leave in a thick layer.", "bonds_in_HSE06": {"broken": ["Hf148–H238", "Hf171–H238", "Hf190–H238"], "formed": ["O231–H238"]}, "barrier_eV": {"HSE06": 2.43, "HISS": 2.61, "r²SCAN": 2.45}, "reverse_barrier_eV": {"HSE06": 0.14, "HISS": 0.21, "r²SCAN": 0.06}, "reaction_energy_eV": {"HSE06": 2.29, "HISS": 2.4, "r²SCAN": 2.39}, "agreement_of_the_functionals": {"spread_of_the_barrier": "0.18 eV, or 7% of HSE06's barrier", "all_give_the_reaction_energy_one_sign": true}, "paths": {"HSE06": {"distance_along_it_angstrom": [0.0, 0.34, 0.78, 1.18, 1.59, 1.94, 2.23], "uncorrected_energy_eV": [0.0, 0.04, 0.56, 1.58, 2.43, 2.31, 2.29], "lengths_angstrom": {"Hf148–H238": [2.06, 2.11, 2.48, 2.82, 3.12, 3.4, 3.56], "Hf171–H238": [2.18, 2.19, 2.23, 2.39, 2.6, 2.81, 2.94], "Hf190–H238": [2.05, 2.05, 2.04, 2.03, 2.07, 2.26, 2.39], "O231–H238": [2.5, 2.43, 2.08, 1.67, 1.19, 1.01, 0.99]}}, "r²SCAN": {"distance_along_it_angstrom": [0.0, 0.34, 0.79, 1.18, 1.63, 1.89, 2.16], "uncorrected_energy_eV": [0.0, 0.04, 0.56, 1.58, 2.45, 2.4, 2.38], "lengths_angstrom": {"Hf148–H238": [2.06, 2.11, 2.48, 2.82, 3.16, 3.36, 3.52], "Hf171–H238": [2.18, 2.18, 2.23, 2.39, 2.62, 2.78, 2.91], "Hf190–H238": [2.05, 2.06, 2.05, 2.03, 2.09, 2.23, 2.37], "O231–H238": [2.5, 2.42, 2.08, 1.67, 1.16, 1.03, 1.0]}}}, "hydrogen's_vibrations_in_r²SCAN": {"moving_atoms_with_all_others_held": ["H238"], "harmonic_modes_per_cm": {"start": [974, 1155, 1431], "top": ["889i", 1007, 1607], "end": [654, 939, 3045]}, "zero_point_energy_to_add_eV": {"barrier": {"H": -0.059, "D": -0.041}, "reverse_barrier": {"H": -0.125, "D": -0.089}, "reaction_energy": {"H": 0.067, "D": 0.047}}}, "rates": {"about": "Estimates as (kT/h) exp(−barrier/kT), with any zero-point term above, and with no entropy or tunnelling. They are for atoms that already lie as at that end, so the supply of a reactant isn't in them. A barrier under 0.15 eV has none, nor has a path with no top between its ends, or an end that is held or that lies over a dip. The isotope ratio is from the harmonic partition functions of the modes above. An error of 0.1 eV is a factor of 18 at 125 °C, and of 6 at 400 °C.", "forward at 125 °C": {"log10_per_second": {"HSE06": -17.1, "HISS": -19.4, "r²SCAN": -17.3}, "spread_in_decades": 2.3, "rate_over_that_with_D_for_every_moving_H": 1.7}, "forward at 400 °C": {"log10_per_second": {"HSE06": -4.6, "HISS": -6.0, "r²SCAN": -4.8}, "spread_in_decades": 1.4, "rate_over_that_with_D_for_every_moving_H": 1.5}}, "electrons_in_HSE06": {"gap of Si, eV": 1.13, "start": {"iao_charges": {"H238": -0.29, "Hf190": 1.45, "Hf148": 1.48, "Hf171": 1.51, "O231": -0.75}}, "top": {"iao_charges": {"H238": 0.15, "Hf190": 1.27, "Hf148": 1.38, "Hf171": 1.4, "O231": -0.74}, "localised orbitals over the valence edge of Si": [{"eV": -0.03, "spin": "both", "filling": 1.0, "largest_shares": {"H238": 0.28, "Hf148": 0.12, "Hf190": 0.12, "O231": 0.09}}]}, "end": {"iao_charges": {"H238": 0.35, "Hf190": 1.22, "Hf148": 1.31, "Hf171": 1.36, "O231": -0.73}, "localised orbitals over the valence edge of Si": [{"eV": 0.41, "spin": "both", "filling": 1.0, "largest_shares": {"Hf190": 0.21, "Hf148": 0.2, "Hf171": 0.13, "H238": 0.13}}]}}, "ends_in_HSE06": {"start": [{"atom": "H238", "bonds_angstrom": {"Hf190": 2.048, "Hf148": 2.058, "Hf171": 2.182}, "bond_angles_degrees": [106.6, 107.3, 110.5]}, {"atom": "Hf190", "bonds_angstrom": {"O231": 2.008, "O186": 2.036, "O209": 2.048, "H238": 2.048, "O162": 2.051, "O216": 2.062}}, {"atom": "Hf148", "bonds_angstrom": {"O150": 2.003, "H238": 2.058, "O188": 2.066, "O229": 2.085, "O200": 2.239, "O162": 2.261, "O189": 2.266}}, {"atom": "Hf171", "bonds_angstrom": {"O144": 2.062, "O149": 2.067, "O209": 2.145, "H238": 2.182, "O207": 2.226, "O189": 2.244, "O232": 2.281, "O200": 2.414}}, {"atom": "O231", "bonds_angstrom": {"Hf190": 2.008, "Hf235": 2.08, "Hf212": 2.139}, "bond_angles_degrees": [105.9, 111.5, 135.1]}], "end": [{"atom": "H238", "bonds_angstrom": {"O231": 0.989}}, {"atom": "Hf190", "bonds_angstrom": {"O162": 2.024, "O209": 2.047, "O216": 2.06, "O186": 2.069, "O231": 2.172}}, {"atom": "Hf148", "bonds_angstrom": {"O150": 2.031, "O188": 2.086, "O229": 2.133, "O200": 2.222, "O189": 2.263, "O162": 2.3}}, {"atom": "Hf171", "bonds_angstrom": {"O144": 2.101, "O149": 2.104, "O209": 2.14, "O189": 2.242, "O207": 2.264, "O232": 2.322, "O200": 2.367}}, {"atom": "O231", "bonds_angstrom": {"H238": 0.989, "Hf190": 2.172, "Hf235": 2.182, "Hf212": 2.288}, "bond_angles_degrees": [90.5, 101.1, 110.2, 112.0, 114.6, 127.3]}]}, "near_atoms_in_HSE06_angstrom": {"start": {"H238": [0.44, -0.59, -1.0], "O231": [-1.16, 0.04, 0.82], "Hf190": [-1.4, -1.37, -0.58], "O232": [-0.64, 2.23, -0.62], "O233": [2.1, 1.39, 0.4], "Hf171": [0.12, 1.04, -2.42], "O209": [-1.72, -0.02, -2.09], "O216": [-0.82, -2.44, 1.08], "O161": [1.04, -0.15, 2.68], "Hf235": [-1.86, 1.98, 1.1], "Hf212": [-0.98, -1.0, 2.68], "Hf148": [1.62, -1.98, -1.94], "O200": [2.34, 0.1, -2.35], "O162": [-0.4, -2.9, -1.51], "Hf215": [2.91, 0.2, 1.74], "O188": [1.75, -2.97, -0.13], "Hf160": [1.11, 3.18, 0.29], "O198": [-0.09, 2.86, 1.89], "O187": [-2.56, 0.56, 2.65], "O189": [0.5, -0.85, -3.55], "O186": [-3.2, -2.08, -1.24], "O127": [-3.84, 1.59, 0.55], "Hf170": [0.15, -4.15, 0.67], "O159": [-4.39, -1.3, 1.1], "Hf185": [-3.21, -0.81, -3.31]}, "top, those over 0.1 Å from the start": {"H238": [0.0, 0.0, 0.0], "O231": [-0.9, 0.11, 0.76], "O187": [-2.45, 0.54, 2.55]}, "end, those over 0.1 Å from the start": {"H238": [0.05, 0.27, 0.45], "O231": [-0.85, 0.17, 0.83], "Hf235": [-1.85, 2.09, 1.1], "Hf212": [-0.93, -1.05, 2.77], "O162": [-0.44, -3.0, -1.44], "O187": [-2.47, 0.54, 2.54], "O186": [-3.12, -2.11, -1.35]}}, "run_times": ["r²SCAN relaxation in our DFT code (237 atoms): 120 s on 16 vCPUs (AMD EPYC).", "r²SCAN single point with a search for lower states in our DFT code, 4 runs (237 atoms): 243 to 4,097 s each on 16 vCPUs (AMD EPYC, Intel Xeon).", "sketches of the reaction's routes from a model of springs: 5 s on 2 vCPUs (AMD EPYC).", "searches for saddles and their ends with a learned potential, and not DFT (237 atoms): 25 s on one shared H100.", "r²SCAN single point in our DFT code, 4 runs (237 atoms): 64 to 130 s each on 16 vCPUs (AMD EPYC, Intel Xeon).", "r²SCAN relaxation of a reaction's end in our DFT code, 2 runs (237 atoms): 138 to 246 s each on 16 vCPUs (AMD EPYC 9R45, Intel Xeon).", "r²SCAN elastic band in our DFT code (237 atoms): 1,733 s on 16 vCPUs (AMD EPYC 9755).", "HSE06 relaxation in our DFT code (237 atoms): 712 s on 16 vCPUs (AMD EPYC).", "HSE06 single point with a search for lower states in our DFT code, 4 runs (237 atoms): 1,194 to 5,675 s each on 32 vCPUs (AMD EPYC, Intel Xeon).", "HSE06 relaxation of a reaction's end in our DFT code, 2 runs (237 atoms): 565 to 1,407 s each on 16 vCPUs (AMD EPYC, Intel Xeon).", "HSE06 elastic band in our DFT code (237 atoms): 6,057 s on 32 vCPUs (Intel Xeon).", "HISS single point with a search for lower states in our DFT code, 4 runs (237 atoms): 1,265 to 1,658 s each on 32 vCPUs (AMD EPYC).", "r²SCAN displacements of hydrogen in our DFT code, 3 runs (237 atoms): 239 to 530 s each on 16 vCPUs (AMD EPYC, Intel Xeon)."]}